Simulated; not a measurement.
{"formula": "LaCuPCl", "space_group": "R-3m", "property": "refractive index and optical absorption", "method": {"name": "r²SCAN+rVV10 by independent particles, moved to HSE06's gap, without excitons, local fields, phonons or spin–orbit coupling", "program": "dft", "known_error": "In our tests on 54 crystals with direct gaps over 1.2 eV, it missed the refractive index measured below the gap by 3% on average, while Abbe numbers were about a quarter too high, and absorption near the edge was often only half the measured."}, "notes": ["Local fields would lower the index and the absorption most for light polarised perpendicular to its layers. In our tests on four layered semiconductors, that index less the one within the layers was 0.2 to 0.6 too high, so a large birefringence may be half the real one, and a small one many times too small or of the wrong sign. r²SCAN+rVV10 misplaces the f levels of La, so the transitions from or to them are unreliable.", "The onsets share the error of HSE06's gap. In our tests on 80 compounds of Cu or Ag, HSE06 missed the measured gap by 0.35 eV on average, and was usually too narrow.", "Coordinates of k are in the reciprocal axes of the conventional cell.", "The remaining notes are on the crystal's structure and ground state.", "r²SCAN+rVV10 puts Cu's and Ag's filled d levels too high, so such a compound's gap is typically 0.6 to 1.1 eV too narrow, and can close."], "values": {"refractive_index_at_long_wavelengths": 2.96, "electronic_permittivity": 8.78, "refractive_index_at_589_nm": 3.76, "refractive_index_at_589_nm_by_polarisation": {"across c": 3.78, "along c": 3.74}, "birefringence_at_long_wavelengths": 0.068, "birefringence_at_589_nm": 0.041, "abbe_number": null, "onset_of_direct_absorption_at_1_per_μm_eV": 1.8, "onset_above_band_gap_eV": 0.38, "onset_of_direct_absorption_at_10_per_μm_eV": 2.18, "direct_absorption_at_589_nm_per_μm": 8.3, "efficiency_of_an_ideal_solar_cell_0.5_μm_thick_by_direct_absorption_percent": 19.8}, "structure": {"cell": {"a": 4.088, "c": 37.631}, "sites": [["La", "6c", 0, 0, 0.0831], ["Cu", "6c", 0, 0, 0.31], ["P", "6c", 0, 0, 0.3729], ["Cl", "6c", 0, 0, 0.2039]], "relaxed_in": "r²SCAN+rVV10", "starting_structure": "a calculated one from the Alexandria database"}, "ground_state": {"method": "r²SCAN+rVV10", "program": "dft", "energy_above_hull_meV_per_atom": 55, "magnetic_order": "none"}, "notes_on_the_results": {"notes": ["Every transition is moved up by 0.55 eV, which makes the least direct gap 1.80 eV, as in HSE06. The band gap in HSE06 is 1.42 eV, and without phonons nothing is absorbed between the two.", "The transition across r²SCAN+rVV10's least direct gap, at the zone-boundary point k = (0.5, 0, 0.5), is weak: its Kane energy 2|p|²/m is 0.23 eV, as a mean over polarisations (0.34 across c and 0.00 along c). The first transition at that point whose mean Kane energy is 1 eV or more lies 0.96 eV higher.", "Some polarisation reaches 1 per μm at 1.80 eV, and at 2.11 eV all of them do, a spread of 0.31 eV. By axis, it is first reached at 1.80 eV across c and 2.11 eV along c.", "Up to 9 eV, the mean ε₂, smoothed by 0.1 eV, has peaks of 12 at 3.0 eV and 6.0 at 8.4 eV.", "Light of 589 nm lies above the direct gap, so the index there is the real part of a complex one, which we haven't tested and which can change fast with the wavelength. The mean index doesn't rise from 656 nm to 486, where it is 3.73 and 3.70, so it has no Abbe number.", "Sunlight (AM1.5G) offers 32.0 mA/cm² above the band gap of 1.42 eV, of which a film 500 nm thick on a mirror, with no reflection at its front, absorbs 19.4 by direct transitions. With only the radiative loss of a perfect absorber with that gap, a film's efficiency would be 19.8%. With so indirect a gap a real film also absorbs with a phonon's help, as silicon does, and could be far more efficient."]}, "run_times": {"this_property": ["HSE06 single point with band energies (8 atoms, 100 k-points, bands at 2 k-points): 33 s on 16 vCPUs (Intel Xeon).", "r²SCAN+rVV10 single point with independent-particle optics (8 atoms, 98 k-points, 101 bands, k·p interpolation between the k-points): 42 s on 4 vCPUs (Intel Xeon).", "r²SCAN+rVV10 single point with independent-particle optics (8 atoms, 98 k-points, 1 k-point for the optics, 37 empty bands): 24 s on 4 vCPUs (Intel Xeon).", "Together these used 13 vCPU-minutes."]}}